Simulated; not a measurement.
{"case": "Sb in place of As or P at the interface of In₀.₅Ga₀.₅P on GaAs(001)", "method": "The results below are calculated by density functional theory, and not measured. Each follows the name of its functional. The learned potential PET-MAD relaxed 72 starting structures. From its lowest, r²SCAN in our DFT code (PAW, 500 eV, Gaussian smearing of 0.1 eV) relaxed 6 to 0.02 eV/Å on a shifted 3×3 k-mesh, and gave the listed sites' values on 5×5. The cell keeps the clean superlattice's size. HSE06, also in our DFT code, ran on the whole cell at r²SCAN's structures. Its value is its difference from r²SCAN on 2×2, added to r²SCAN's. Taking that on 2×2 with another shift instead moves the energies and shifts that are given by up to 0.01 eV. Band edges are the bulk crystal's in the same functional, placed in the cell by the potential at its atoms. For the lower density, only each region's lowest site, and any undistorted rival of a distorted one, were relaxed again by r²SCAN in a wider cell, with spin where they had it and values on 3×3. The meshes leave a change of under about 0.03 eV between the densities unresolved. A site has spin only where a moment is given. Nothing has spin–orbit coupling.", "check_against_measurements": "Eight partition energies, of B, P and As between Si or Ge and SiGe and of Be and Zn at junctions on GaAs and InP, were compared with values worked out from measured concentrations, after scaling to the measured alloy where that differed. r²SCAN had the preferred side right in all eight and missed them by 0.05 eV (root mean square), and HSE06 by 0.07 eV, against 0.12 eV for guessing no preference. Arsenic was tested only against Ge, and the values on Si are means over two ordered alloys, of which that with 25% Ge gave P no preference. No measurement tested the segregation energies to the interface itself, the shifts, the offsets, any interstitial, any other dopant or host, or any other sort of junction.", "numerical_checks": "In 13 cases at such junctions, r²SCAN single points in VASP came within 0.02 eV of our DFT code's for one segregation energy each and any shift, and a finer k-mesh moved those by up to 0.02 eV. A longer search found no lower site for that energy. In eight more, with Li, Na, Cu, Br, Tl, Pb, Sc and Cd, r²SCAN in VASP came within 0.03 eV.", "limits": "This is one ordered interface at 0 K, with one dopant atom in each cell. It has no steps, dislocations, vacancies, clusters or second phases, which can dominate a real sample, and nothing tests whether so much of the dopant would dissolve.", "interface": "Calculated figures here are r²SCAN's, unless another method is named. The cell is a coherent (001) superlattice of 30 Å of GaAs and 27 Å of In₀.₅Ga₀.₅P, in the zinc-blende structure, at r²SCAN's lattice constant of GaAs (a = 5.667 Å). The In₀.₅Ga₀.₅P is compressed by 0.2% in the plane. The In₀.₅Ga₀.₅P is an ordered stand-in for the random alloy, in which every P has two In and two Ga neighbours. Its cations have the CuAu order, along an axis in the interface's plane. At both interfaces the GaAs ends in As, which bonds to In and Ga. The atoms and the period were relaxed in r²SCAN from the ideal lattice's sites. No intermixed or stepped interface was tried, and there are no dislocations.", "definitions": "The segregation energy is that of the cell with Sb on the lowest site found at the interface, less that with it on the lowest found in one side's interior, both in place of As or P. It is negative where the dopant prefers the interface, which reaches from about 3.8 Å under the boundary to 2.9 Å over it. The boundary is the height at which GaAs, below, meets In₀.₅Ga₀.₅P. The energies in sites count from that lowest site at the interface. Every cell is neutral and has one dopant, so in an interior too the dopants form a sheet. Its carriers can pass to the other side, 1 to 2 nm away, so that reference isn't a bulk crystal's at a set Fermi level. The shift is the rise that the dopant gives to the bands of In₀.₅Ga₀.₅P against those of GaAs, from the electrostatic potential at each side's deep atoms, followed along its slope to the boundary. Only one of the cell's two interfaces is doped. An offset is the edge of In₀.₅Ga₀.₅P less that of GaAs. Sites that replace different atoms are compared at the chemical potentials that the crystals GaAs, GaP and InP set. It wasn't tried in place of Ga or In or as an interstitial, where it may lie lower.", "dopant_density_in_1e14_per_cm2": 1.56, "segregation_energy_eV": {"from the interior of GaAs": {"r2SCAN": 0.0, "HSE06": 0.0}, "from the interior of In₀.₅Ga₀.₅P": {"r2SCAN": -0.14, "HSE06": -0.13}}, "band_offset_shift_eV": {"r2SCAN": 0.0, "HSE06": 0.0}, "lowest_site_at_the_interface": {"relaxed_in": "r2SCAN", "place": "the third atomic layer of GaAs", "sort": "in place of As", "height_over_the_boundary_A": -3.6, "neighbours": "4 Ga at 2.57 to 2.59 Å", "replaces_atom": 73}, "partition_energy_eV": {"inside In₀.₅Ga₀.₅P less inside GaAs": {"r2SCAN": 0.13, "HSE06": 0.13}}, "band_offsets_eV": {"r2SCAN": {"clean": {"valence": -0.23, "conduction": 0.2}, "doped": {"valence": -0.23, "conduction": 0.2}}, "HSE06": {"clean": {"valence": -0.27, "conduction": 0.16}, "doped": {"valence": -0.27, "conduction": 0.16}}}, "at_a_lower_density_in_r2SCAN": {"dopant_density_in_1e14_per_cm2": 0.78, "segregation_energy_eV": {"from the interior of GaAs": 0.0, "from the interior of In₀.₅Ga₀.₅P": -0.11}, "band_offset_shift_eV": 0.0, "neighbours_at_the_interface": "4 Ga at 2.58 to 2.60 Å"}, "sites": [{"relaxed_in": "r2SCAN", "place": "the interior of GaAs", "sort": "in place of As", "height_over_the_boundary_A": -14.9, "neighbours": "4 Ga at 2.58 Å", "replaces_atom": 41, "counts_as_the_interface": false, "energy_eV": {"r2SCAN": 0.0, "HSE06": 0.0}}, {"relaxed_in": "r2SCAN", "place": "the seventh atomic layer of GaAs", "sort": "in place of As", "height_over_the_boundary_A": -9.2, "neighbours": "4 Ga at 2.58 Å", "replaces_atom": 57, "counts_as_the_interface": false, "energy_eV": {"r2SCAN": 0.0}}, {"relaxed_in": "r2SCAN", "place": "the third atomic layer of GaAs", "sort": "in place of As", "height_over_the_boundary_A": -3.6, "neighbours": "4 Ga at 2.57 to 2.59 Å", "replaces_atom": 73, "counts_as_the_interface": true, "energy_eV": {"r2SCAN": 0.0, "HSE06": 0.0}, "band_offset_shift_eV": {"r2SCAN": 0.0, "HSE06": 0.0}}, {"relaxed_in": "r2SCAN", "place": "the first atomic layer of GaAs", "sort": "in place of As", "height_over_the_boundary_A": -0.8, "neighbours": "3 Ga at 2.57 to 2.58 Å and 1 In at 2.71 Å", "replaces_atom": 81, "counts_as_the_interface": true, "energy_eV": {"r2SCAN": 0.06, "HSE06": 0.05}, "band_offset_shift_eV": {"r2SCAN": -0.01, "HSE06": -0.01}}, {"relaxed_in": "r2SCAN", "place": "the second atomic layer of In₀.₅Ga₀.₅P", "sort": "in place of P", "height_over_the_boundary_A": 2.2, "neighbours": "2 Ga at 2.58 Å and 2 In at 2.71 Å", "replaces_atom": 89, "counts_as_the_interface": true, "energy_eV": {"r2SCAN": 0.12}, "band_offset_shift_eV": {"r2SCAN": 0.0}}, {"relaxed_in": "r2SCAN", "place": "the interior of In₀.₅Ga₀.₅P", "sort": "in place of P", "height_over_the_boundary_A": 13.5, "neighbours": "2 Ga at 2.58 Å and 2 In at 2.70 Å", "replaces_atom": 121, "counts_as_the_interface": false, "energy_eV": {"r2SCAN": 0.14, "HSE06": 0.13}}], "change_in_an_electrons_potential_energy": {"about": "In r²SCAN, with the dopant on that lowest site: the median over the other atoms in slices of 4 Å, against the deep atoms of GaAs.", "height_over_the_boundary_A": [-29, -26, -22, -18, -13, -10, -6, -2, 2, 6, 10, 14, 18, 22, 26], "eV": [0.0, 0.0, 0.0, 0.0, 0.0, 0.0, -0.01, -0.01, -0.01, 0.0, 0.0, 0.0, 0.0, 0.0, 0.0]}, "structures": {"about": "Cartesian positions in Å, both relaxed in r²SCAN. The doped one has the lowest site at the interface, and began from PET-MAD's relaxed structure. Atoms count from 1.", "cell": [[8.0147, 0.0, 0.0], [0.0, 8.0147, 0.0], [0.0, 0.0, 56.9266]], "boundary_z": 29.83, "clean": ["As 4.111 2.027 0.758", "As 0.104 6.034 0.758", "As 3.902 5.989 0.758", "As -0.105 1.981 0.758", "Ga 0.000 0.000 2.186", "Ga 4.007 4.008 2.186", "Ga 4.007 0.001 2.144", "Ga -0.001 4.008 2.144", "As 2.012 0.024 3.584", "As 6.020 4.031 3.584", "As 6.001 -0.023 3.584", "As 1.994 3.984 3.584", "Ga 2.003 2.004 5.021", "Ga 6.010 6.011 5.021", "Ga 2.003 6.011 4.979", "Ga 6.011 2.004 4.979", "As 4.016 2.007 6.417", "As 0.009 6.014 6.417", "As 3.998 6.009 6.417", "As -0.009 2.001 6.417", "Ga 0.000 0.000 7.835", "Ga 4.007 4.008 7.836", "Ga 4.007 0.000 7.831", "Ga -0.001 4.008 7.831", "As 2.004 0.003 9.249", "As 6.011 4.010 9.250", "As 6.010 -0.002 9.250", "As 2.002 4.005 9.250", "Ga 2.003 2.004 10.668", "Ga 6.010 6.011 10.668", "Ga 2.003 6.011 10.664", "Ga 6.011 2.004 10.664", "As 4.008 2.004 12.082", "As 0.001 6.011 12.082", "As 4.006 6.011 12.082", "As -0.001 2.004 12.082", "Ga 0.000 0.000 13.499", "Ga 4.007 4.007 13.499", "Ga 4.007 0.000 13.499", "Ga 0.000 4.007 13.499", "As 2.003 0.000 14.915", "As 6.010 4.007 14.915", "As 6.011 0.000 14.915", "As 2.004 4.007 14.915", "Ga 2.004 2.003 16.332", "Ga 6.011 6.011 16.332", "Ga 2.003 6.011 16.332", "Ga 6.011 2.004 16.332", "As 4.007 2.002 17.748", "As 0.000 6.009 17.748", "As 4.007 6.012 17.748", "As 0.000 2.004 17.748", "Ga 0.000 -0.001 19.162", "Ga 4.007 4.007 19.162", "Ga 4.007 0.000 19.167", "Ga 0.000 4.007 19.167", "As 2.001 -0.002 20.581", "As 6.008 4.006 20.581", "As 6.013 0.000 20.581", "As 2.006 4.008 20.581", "Ga 2.003 2.003 21.995", "Ga 6.011 6.011 21.995", "Ga 2.003 6.010 21.999", "Ga 6.010 2.003 22.000", "As 4.004 1.994 23.413", "As -0.003 6.001 23.413", "As 4.009 6.020 23.413", "As 0.002 2.012 23.414", "Ga -0.001 -0.001 24.809", "Ga 4.007 4.007 24.809", "Ga 4.006 0.000 24.851", "Ga -0.001 4.007 24.851", "As 1.979 -0.009 26.246", "As 5.987 3.998 26.246", "As 6.033 0.009 26.246", "As 2.026 4.016 26.246", "Ga 2.003 2.004 27.644", "Ga 6.010 6.011 27.644", "Ga 2.002 6.011 27.686", "Ga 6.010 2.003 27.686", "As 3.983 1.899 29.072", "As -0.024 5.906 29.072", "As 4.029 6.116 29.072", "As 0.022 2.108 29.071", "In -0.001 0.000 30.570", "In 4.006 4.007 30.571", "Ga 4.006 0.000 30.624", "Ga -0.001 4.007 30.624", "P 2.076 -0.110 32.015", "P 6.084 3.898 32.015", "P 5.936 0.110 32.015", "P 1.929 4.117 32.015", "In 2.003 2.004 33.413", "In 6.010 6.012 33.413", "Ga 2.002 6.011 33.458", "Ga 6.010 2.004 33.458", "P 4.082 1.916 34.856", "P 0.075 5.923 34.856", "P 3.931 6.100 34.856", "P -0.077 2.092 34.856", "In -0.001 0.000 36.274", "In 4.006 4.008 36.274", "Ga 4.006 0.000 36.279", "Ga -0.001 4.008 36.279", "P 2.088 -0.088 37.697", "P 6.095 3.919 37.697", "P 5.925 0.089 37.697", "P 1.918 4.096 37.697", "In 2.003 2.004 39.115", "In 6.010 6.011 39.115", "Ga 2.003 6.011 39.119", "Ga 6.010 2.004 39.119", "P 4.091 1.918 40.537", "P 0.084 5.926 40.537", "P 3.922 6.097 40.537", "P -0.086 2.090 40.537", "In -0.001 0.001 41.958", "In 4.007 4.008 41.958", "Ga 4.007 0.000 41.958", "Ga 0.000 4.008 41.958", "P 2.089 -0.085 43.378", "P 6.097 3.922 43.378", "P 5.924 0.086 43.378", "P 1.917 4.094 43.378", "In 2.003 2.004 44.798", "In 6.010 6.011 44.799", "Ga 2.003 6.012 44.799", "Ga 6.010 2.004 44.798", "P 4.093 1.919 46.219", "P 0.085 5.927 46.219", "P 3.921 6.096 46.219", "P -0.087 2.089 46.219", "In 0.000 0.001 47.642", "In 4.007 4.008 47.642", "Ga 4.007 0.000 47.637", "Ga 0.000 4.008 47.637", "P 2.092 -0.084 49.060", "P 6.099 3.923 49.060", "P 5.922 0.085 49.060", "P 1.915 4.093 49.060", "In 2.003 2.004 50.482", "In 6.010 6.011 50.482", "Ga 2.003 6.012 50.477", "Ga 6.010 2.004 50.477", "P 4.095 1.928 51.900", "P 0.088 5.936 51.900", "P 3.918 6.087 51.900", "P -0.089 2.080 51.900", "In -0.001 0.000 53.343", "In 4.007 4.008 53.343", "Ga 4.007 0.000 53.299", "Ga 0.000 4.008 53.299", "P 2.113 -0.073 54.741", "P 6.120 3.934 54.742", "P 5.901 0.074 54.741", "P 1.894 4.081 54.742", "In 2.003 2.004 56.186", "In 6.010 6.012 56.186", "Ga 2.003 6.011 56.133", "Ga 6.010 2.004 56.133"], "doped": ["As 4.120 2.036 0.749", "As 0.113 6.043 0.748", "As 3.910 5.996 0.748", "As -0.098 1.989 0.748", "Ga 0.008 0.009 2.174", "Ga 4.015 4.016 2.174", "Ga 4.015 0.009 2.131", "Ga 0.008 4.016 2.131", "As 2.021 0.032 3.569", "As 6.029 4.040 3.569", "As 6.010 -0.015 3.569", "As 2.002 3.992 3.569", "Ga 2.012 2.012 5.004", "Ga 6.019 6.020 5.004", "Ga 2.012 6.020 4.961", "Ga 6.019 2.012 4.961", "As 4.025 2.015 6.397", "As 0.018 6.023 6.397", "As 4.006 6.017 6.397", "As -0.001 2.009 6.397", "Ga 0.009 0.009 7.814", "Ga 4.016 4.016 7.813", "Ga 4.016 0.009 7.809", "Ga 0.009 4.016 7.808", "As 2.013 0.011 9.226", "As 6.021 4.019 9.223", "As 6.019 0.006 9.225", "As 2.011 4.013 9.225", "Ga 2.013 2.013 10.642", "Ga 6.020 6.019 10.640", "Ga 2.012 6.019 10.637", "Ga 6.020 2.013 10.635", "As 4.018 2.014 12.053", "As 0.009 6.019 12.053", "As 4.016 6.018 12.053", "As 0.007 2.013 12.053", "Ga 0.007 0.009 13.464", "Ga 4.017 4.016 13.469", "Ga 4.019 0.009 13.465", "Ga 0.008 4.016 13.469", "As 2.012 0.009 14.873", "As 6.020 4.016 14.886", "As 6.020 0.008 14.883", "As 2.012 4.016 14.883", "Ga 2.012 2.007 16.290", "Ga 6.020 6.021 16.300", "Ga 2.012 6.025 16.291", "Ga 6.020 2.011 16.299", "As 4.011 2.005 17.708", "As 0.013 6.023 17.710", "As 4.012 6.025 17.709", "As 0.014 2.008 17.709", "Ga 0.010 0.009 19.131", "Ga 4.004 4.014 19.110", "Ga 4.017 0.008 19.135", "Ga 0.021 4.015 19.116", "As 2.011 0.005 20.555", "As 6.016 4.011 20.499", "As 6.023 0.007 20.549", "As 2.016 4.014 20.548", "Ga 2.013 2.010 21.969", "Ga 6.019 5.989 21.929", "Ga 2.015 6.016 21.973", "Ga 6.020 2.036 21.935", "As 4.033 2.018 23.368", "As -0.013 5.987 23.364", "As 4.039 6.005 23.369", "As -0.008 2.041 23.367", "Ga -0.079 0.006 24.714", "Ga 4.027 4.011 24.804", "Ga 4.104 0.005 24.765", "Ga 0.011 4.016 24.845", "Sb 1.986 -0.008 26.248", "As 6.003 4.002 26.248", "As 6.046 0.012 26.242", "As 2.042 4.022 26.252", "Ga 2.013 2.096 27.735", "Ga 6.024 6.010 27.653", "Ga 2.017 5.926 27.781", "Ga 6.024 2.011 27.692", "As 4.016 1.924 29.117", "As -0.031 5.890 29.123", "As 4.064 6.104 29.120", "As 0.014 2.135 29.123", "In 0.012 0.005 30.595", "In 4.044 4.013 30.637", "Ga 4.020 0.007 30.655", "Ga -0.016 4.013 30.693", "P 2.088 -0.104 32.042", "P 6.095 3.905 32.099", "P 5.951 0.119 32.049", "P 1.941 4.123 32.050", "In 2.011 2.008 33.444", "In 6.019 6.033 33.464", "Ga 2.011 6.018 33.491", "Ga 6.019 2.000 33.512", "P 4.084 1.917 34.896", "P 0.088 5.934 34.896", "P 3.935 6.112 34.895", "P -0.062 2.095 34.897", "In 0.012 0.007 36.315", "In 4.014 4.015 36.304", "Ga 4.010 0.007 36.320", "Ga 0.010 4.015 36.312", "P 2.096 -0.081 37.738", "P 6.103 3.927 37.725", "P 5.933 0.097 37.729", "P 1.928 4.104 37.728", "In 2.011 2.014 39.146", "In 6.018 6.018 39.142", "Ga 2.011 6.017 39.152", "Ga 6.018 2.013 39.147", "P 4.101 1.926 40.565", "P 0.091 5.932 40.564", "P 3.931 6.104 40.565", "P -0.078 2.098 40.564", "In 0.007 0.008 41.980", "In 4.015 4.015 41.982", "Ga 4.015 0.007 41.981", "Ga 0.006 4.015 41.982", "P 2.097 -0.079 43.398", "P 6.104 3.929 43.400", "P 5.932 0.094 43.399", "P 1.925 4.101 43.399", "In 2.010 2.011 44.815", "In 6.018 6.019 44.816", "Ga 2.010 6.019 44.815", "Ga 6.019 2.011 44.816", "P 4.100 1.926 46.233", "P 0.093 5.934 46.233", "P 3.928 6.104 46.233", "P -0.079 2.096 46.234", "In 0.008 0.008 47.654", "In 4.014 4.015 47.652", "Ga 4.014 0.008 47.648", "Ga 0.007 4.016 47.648", "P 2.100 -0.077 49.068", "P 6.107 3.931 49.067", "P 5.930 0.093 49.068", "P 1.923 4.100 49.068", "In 2.011 2.012 50.487", "In 6.018 6.019 50.487", "Ga 2.011 6.019 50.482", "Ga 6.018 2.012 50.482", "P 4.103 1.937 51.902", "P 0.096 5.944 51.902", "P 3.926 6.094 51.902", "P -0.081 2.087 51.902", "In 0.008 0.008 53.342", "In 4.014 4.016 53.343", "Ga 4.015 0.008 53.297", "Ga 0.007 4.016 53.297", "P 2.121 -0.065 54.737", "P 6.128 3.942 54.737", "P 5.909 0.082 54.737", "P 1.901 4.089 54.738", "In 2.011 2.012 56.179", "In 6.018 6.019 56.179", "Ga 2.011 6.020 56.124", "Ga 6.018 2.012 56.124"]}, "run_times": ["r²SCAN relaxation in our DFT code, 7 runs (160 atoms): 186 to 340 s each on 16 vCPUs (AMD EPYC).", "search of the dopant's sites with the learned potential PET-MAD (160 atoms): 202 s on 16 vCPUs (AMD EPYC).", "r²SCAN single point in our DFT code, 19 runs (2 to 160 atoms): 5 to 484 s each on 16 vCPUs (AMD EPYC).", "HSE06 single point in our DFT code, 10 runs (160 atoms): 145 to 181 s each on 32 vCPUs (AMD EPYC, Intel Xeon).", "HSE06 single point in our DFT code, 2 runs (2 atoms): 9 s each on 16 vCPUs (AMD EPYC).", "r²SCAN relaxation in our DFT code, 4 runs (320 atoms): 185 to 404 s each on 32 vCPUs (AMD EPYC).", "r²SCAN single point in our DFT code, 4 runs (320 atoms): 247 to 592 s each on 32 vCPUs (AMD EPYC).", "r²SCAN band edges of a bulk crystal in our DFT code, 4 runs (2 to 8 atoms): 2 to 15 s each on 16 vCPUs (AMD EPYC).", "HSE06 band edges of a bulk crystal in our DFT code, 2 runs (2 to 8 atoms): 8 to 30 s each on 16 vCPUs (AMD EPYC)."]}